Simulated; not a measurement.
{"formula": "La2TaN3", "space_group": "C2/c", "property": "band gap", "method": {"name": "HSE06, without phonons or spin–orbit coupling, but for the values that name the coupling", "program": "dft", "known_error": "In our tests HSE06 closed several narrow gaps, of up to 0.3 eV, and an optical one of 0.75 eV. A zero can also be false where the real crystal has a lower symmetry."}, "notes": ["The calculation keeps the crystal's symmetry, so it could miss a gap that needs orbitals or charges to order, or atoms to pair."], "values": {"band_gap_eV": 0.0, "band_gap_with_spin_orbit_eV": 0.0}, "structure": {"cell": {"a": 5.611, "b": 11.306, "c": 12.598, "beta": 94.22}, "sites": [["La", "8f", 0.2161, 0.1986, 0.3588], ["La", "8f", 0.2291, 0.1135, 0.923], ["Ta", "8f", 0.205, 0.4969, 0.828], ["N", "4e", 0, 0.0041, 0.25], ["N", "4e", 0, 0.3621, 0.25], ["N", "8f", 0.2029, 0.3317, 0.8836], ["N", "8f", 0.2354, 0.0983, 0.5447]], "relaxed_in": "r²SCAN", "starting_structure": "a calculated one from the Alexandria database"}, "ground_state": {"method": "r²SCAN", "program": "dft", "energy_above_hull_meV_per_atom": 9, "band_gap_eV": 0.0, "band_gap_with_spin_orbit_eV": 0.0, "magnetic_order": "none"}, "notes_on_the_results": {"notes": ["When HSE06 is made self-consistent with spin–orbit coupling, there is still no gap."]}, "run_times": {"this_property": ["HSE06 single point with band energies (24 atoms, 48 k-points, bands at 8 k-points): 5.1 min on 32 vCPUs (AMD EPYC).", "HSE06 single point (24 atoms, 48 k-points): 2.9 min on 32 vCPUs (AMD EPYC).", "r²SCAN+SOC single point with band energies (24 atoms, 80 k-points, with a search for the band edges over many further k-points): 2.3 min on 16 vCPUs (Intel Xeon).", "HSE06+SOC single point with band energies (24 atoms, 48 k-points, bands at 4 k-points): 7.5 min on 16 vCPUs (AMD EPYC).", "Together these used 6.8 vCPU-hours."]}}